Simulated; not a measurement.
{"formula": "CaLa3S4", "space_group": "Cmmm", "property": "plasma frequency and Fermi velocity", "method": {"name": "r²SCAN", "program": "The DFT code and BoltzTraP2 26.3.1", "known_error": "In our tests on 28 metals, its plasma frequencies missed the measured ones by 13% in the median and were mostly too high, most of all in the magnets Fe and FeSn, at 1.7 and 2.6 times the measured."}, "notes": ["BoltzTraP2 interpolated the bands from 3372 irreducible k-points. The sums over the Fermi surface are at 300 K, without spin–orbit coupling. The plasma frequency is Drude's, unscreened. All electrons are taken to have one mean free path λ, which isn't calculated. Correlations that make electrons heavier are left out."], "values": {"plasma_frequency_eV": 3.96, "rms_fermi_velocity_1e5_m_per_s": 5.85, "resistivity_times_mean_free_path_1e-16_ohm_m2": 19.2, "lowest_plasma_frequency_eV": 3.76, "highest_plasma_frequency_eV": 4.28, "resistivity_times_mean_free_path_along_best_axis_1e-16_ohm_m2": 17.3, "resistivity_times_mean_free_path_along_worst_axis_1e-16_ohm_m2": 20.6}, "structure": {"cell": {"a": 8.298, "b": 11.697, "c": 4.114}, "sites": [["Ca", "2a", 0, 0, 0], ["La", "2b", 0.5, 0, 0], ["La", "4f", 0.25, 0.25, 0.5], ["S", "4h", 0.2408, 0, 0.5], ["S", "4i", 0, 0.2446, 0]], "relaxed_in": "r²SCAN", "starting_structure": "a calculated one from the Alexandria database"}, "ground_state": {"method": "r²SCAN", "program": "dft", "energy_above_hull_meV_per_atom": 35, "magnetic_order": "none"}, "notes_on_the_results": {"notes": ["The plasma frequency is 4.28 eV along c, 3.83 along b and 3.76 along a, with a root mean square of 3.96. On their own k-mesh, these sums have 0.44 states per eV and atom at the Fermi level.", "The resistivity times λ is 17.3 × 10⁻¹⁶ Ω m² along c, 20.2 along b and 20.6 along a, with a harmonic mean of 19.2."]}, "run_times": {"this_property": ["r²SCAN single point with band energies (8 atoms, 240 k-points, bands at 74 k-points): 23 s on 4 vCPUs (AMD EPYC).", "r²SCAN single point with band energies, 9 runs (8 atoms, 240 k-points): from 12 s (bands at 185 k-points) to 40 s (bands at 1,686 k-points) on 16 vCPUs (AMD EPYC), summing to 3.4 min.", "BoltzTraP2, band interpolation and Boltzmann transport, 4 runs (8 atoms, 4 bands): from 5 s (74 irreducible k-points) to 9 s (1,233 irreducible k-points) on 4 vCPUs (Intel Xeon), summing to 28 s.", "BoltzTraP2, band interpolation and Boltzmann transport (8 atoms, 4 bands, 3,372 irreducible k-points): 34 s on 32 vCPUs (AMD EPYC).", "Together these used 76 vCPU-minutes."]}}